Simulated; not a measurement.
{"formula": "Sr2Ag2NpS5", "space_group": "C2/m", "property": "magnetic ground state among collinear orders", "method": {"name": "r²SCAN", "program": "dft", "known_error": "On compounds of Ce, Yb and the actinides in our tests, it told rightly whether a magnet has a net moment or is an antiferromagnet in 29 of 41, and gave moments to 30 of 43 that have no magnetic order."}, "notes": ["The moments are spins alone, and a site's is that within a sphere whose radius is about 0.4 of its atom's shortest bond.", "A label such as S2 counts that element's sites, in the structure's order.", "The values with spin–orbit coupling rest on a further run, with no atom moved and the spins started along c. All the others leave it out. A small change in an actinide's spin doesn't show that the coupling matters little.", "A partly filled 5f shell has several states in r²SCAN, and a calculation can end in one that is up to 0.1 eV per atom above the lowest, with another gap and another ranking of the magnetic orders.", "The moments on neptunium are the spins alone, without the orbital moment, which opposes the spin and is usually as large or larger. The real moments on neptunium, and their order, may be quite different, or they may vanish.", "r²SCAN puts the filled 5f levels of neptunium too high and the empty ones too low, so the real gap may be much wider than r²SCAN's."], "caution": "Some of these results are doubtful; see the notes after them.", "structure": {"cell": {"a": 13.59, "b": 4.064, "c": 9.982, "beta": 120.72}, "sites": [["Ag", "4i", 0.407, 0, 0.6629], ["Sr", "4i", 0.1616, 0, 0.7298], ["Np", "2a", 0, 0, 0], ["S", "2d", 0, 0.5, 0.5], ["S", "4i", 0.1808, 0, 0.2871], ["S", "4i", 0.3901, 0, 0.063]], "relaxed_in": "r²SCAN", "starting_structure": "a calculated one, made by putting other elements into a structure from the Materials Project or the Crystallography Open Database and relaxing it with the learned potential PET-OMat"}, "values": {"magnetic_order": "antiferromagnetic", "kind_of_order_is_decided_in_this_method": false, "net_moment_μB_per_formula_unit": 0.0, "site_moments_μB": {"Np": [2.98, -2.98], "S2": [0.06, -0.06], "S3": [0.04, -0.04]}, "with_spin_orbit": {"sizes_of_spin_moments_μB": {"Np": 2.81}}, "without_it_on_the_same_k_points": {"sizes_of_spin_moments_μB": {"Np": 2.98}}, "list_of_orders": [{"order": "the ground state's order (spins opposed in none of the Np–Np pairs at 4.06 Å, all at 7.12 Å and none at 8.96 Å)", "energy_meV_per_magnetic_atom": -0.9}, {"order": "parallel spins", "energy_meV_per_magnetic_atom": 0}, {"order": "spins opposed in none of the Np–Np pairs at 4.06 Å, none at 7.12 Å and all at 8.96 Å", "energy_meV_per_magnetic_atom": 0.1}, {"order": "spins opposed in none of the Np–Np pairs at 4.06 Å, all at 7.12 Å and all at 8.96 Å", "energy_meV_per_magnetic_atom": 0.2}, {"order": "spins opposed in all of the Np–Np pairs at 4.06 Å, half at 7.12 Å and half at 8.96 Å", "energy_meV_per_magnetic_atom": 2.9}]}, "ground_state": {"method": "r²SCAN", "program": "dft", "energy_above_hull_meV_per_atom": 0}, "notes_on_the_results": {"notes": ["By their coarse meshes of k-points, the list's energies can be several meV off.", "The magnetic order is undecided, since the lowest states are too close to rank with confidence. One of them has a net moment of 3.0 μB per formula unit, and the values are for another. Spins are parallel out to 4.06 Å, and opposed in all of the Np–Np pairs at 7.09 Å and in none at 8.13 Å.", "This is the lowest state found from six collinear starts. The list's distances and energies, per Np, are from rougher runs with fewer k-points, on the structure relaxed from parallel spins. With the two compared states relaxed and with the full k-points, this state lies 0.5 meV per Np below parallel spins. The gap depends on the order: in r²SCAN and on the same k-points, another state, with a net moment of 3.0 μB per formula unit, has a gap that is 0.08 eV narrower. The list leaves out the state without moments, which lies at +2110."]}}